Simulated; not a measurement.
{"formula": "SrCa2P2", "space_group": "P-3m1", "property": "point defect", "of": {"defect": "interstitial H"}, "method": {"name": "HSE06 supercell at one k-point, with the atoms held where r²SCAN+rVV10 left them after a search in PBEsol, and corrected for its size", "program": "VASP 6.6.1, with our DFT code for the band gap and the permittivities, and pydefect 0.10.1 for the correction", "known_error": "Hydrogen's levels were 0.09 eV from measured ones on average in eight semiconductors."}, "notes": ["Charges from +1 to −1 were calculated, in a supercell of 50 atoms whose images lie 11.0 Å apart. There, at one mean-value k-point, away from Γ, VASP relaxed eleven defect structures with PBEsol, and then, with r²SCAN+rVV10, the best at each charge that the defect held. A relaxation stops, often at its first step in the second functional, once it is predicted to gain under 4 meV more in the first or 8 meV in the second, and that gain is counted. One that runs out of steps may have up to 50 meV left. The size correction (after Kumagai and Oba) uses a static permittivity of 12.0 to 14.9 by axis.", "Only its likeliest places were calculated, so a lower one may have been missed. Only the nearest neighbours are listed, so longer bonds may be left out.", "The remaining notes are on the crystal's structure and ground state.", "The gap in r²SCAN+rVV10 is typically 20 to 30% too narrow, by our tests."], "caution": "Some of these results are doubtful; see the notes after them.", "values": {"host_band_gap_eV": 2.32, "stable_charges": null, "transition_levels": [{"charges": "+1/-1", "above_valence_band_eV": null, "below_conduction_band_eV": null}]}, "structure": {"cell": {"a": 4.689, "c": 7.435}, "sites": [["Sr", "1a", 0, 0, 0], ["Ca", "2d", "1/3", "2/3", 0.3532], ["P", "2d", "1/3", "2/3", 0.7555]], "relaxed_in": "r²SCAN+rVV10", "starting_structure": "a calculated one from the Alexandria database"}, "ground_state": {"method": "r²SCAN+rVV10", "program": "our DFT code", "energy_above_hull_meV_per_atom": 0, "magnetic_order": "none"}, "notes_on_the_results": {"notes": ["VASP then ran HSE06 on two of the defect's structures and on the perfect cell, with the atoms held. Those are the states that were stable in r²SCAN or might become so, and the hybrid hasn't tested any other charge. The valence-band top is the perfect cell's highest level, moved by r²SCAN's step from its k-point to the true top, and the gap of 2.3 eV is HSE06's by our DFT code.", "As the Fermi level rises through the gap, the defect's charge seems to go from +1 to −1. (+1/−1) isn't settled: at a charge of 0, the search for a trapped electron found only one that has at most a quarter of its orbital on any one atom, and whose depth this method can't give. Such a carrier can still be a small polaron that one atom shares with its neighbours. By r²SCAN or r²SCAN+rVV10, with the self-interaction taken out, most that we examined had over two thirds of their orbital on seven atoms. Whatever that state's energy, the charges +1 and −1 cross 1.32 eV above the valence-band top and 1.01 eV below the conduction-band bottom, so the donor level is at least that deep. The charge of −1 may not be stable at all, since the state at a charge of 0 may lie lower.", "Counting from the valence-band top, the study from r²SCAN+rVV10's energies, in the same gap, has (+1/−1) unsettled at 1.22 eV.", "At a charge of +1, it has 1 P at 1.45 Å. At a charge of −1, it has 6 Ca at 2.72 to 2.80 Å."]}, "run_times": {"this_property": ["Our DFT code, r²SCAN single point, 2 runs (5 atoms): 5 s (75 k-points) and 7 s (320 k-points) on 4 vCPUs (AMD EPYC).", "Our DFT code, r²SCAN single point with band energies, 2 runs (5 atoms, 75 k-points): 5 s (bands at 21 k-points) and 9 s (bands at 68 k-points) on 4 vCPUs (AMD EPYC).", "Our DFT code, HSE06 single point with band energies (5 atoms, 75 k-points, bands at 4 k-points): 29 s on 16 vCPUs (AMD EPYC).", "Our DFT code, r²SCAN single point with band energies (5 atoms, 144 k-points, bands at 4 k-points): 7 s on 4 vCPUs (AMD EPYC).", "Our DFT code, r²SCAN DFPT Γ-point phonons, permittivity and Born charges with their ground state (5 atoms, 144 k-points, further k-points of its own for the field's response): 12 s on 16 vCPUs (AMD EPYC).", "pydefect, finite-size charge corrections, 21 runs: 2 to 4 s each on 4 vCPUs (AMD EPYC), summing to 48 s.", "Its runs, timed or not, include those on the perfect crystal, and the semilocal search for the defect's structures."]}}